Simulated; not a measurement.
{"formula": "Nb5Ga2As", "space_group": "I4/mcm", "property": "optical response and colour of a metal", "method": {"name": "r²SCAN", "program": "dft", "known_error": "In our tests on 21 metals, its reflectance near 633 nm missed the measured one by 4 percentage points in the median, but by 19 to 28 in copper, TiN and AuAl₂, and in an earlier test by 38 in VN."}, "notes": ["The spectrum is that of independent particles, without local fields or spin–orbit coupling. The free electrons' damping isn't calculated, but taken as 0.1 eV. The transitions between bands are smeared by 0.1 eV, and their lifetimes, which would smooth peaks and dips, are left out.", "A reflectance is a flat surface's at normal incidence, and the colour is that of its mirror reflection in daylight. They and ε are means over polarisations. The film is free-standing and has that mean ε, and the sunlight is AM1.5G. The sphere is far smaller than the wavelength, and a value for a range is a mean over photon energy.", "The lowest plasmon is taken as the first energy at which ε₁ rises through zero with an ε₂ under 2, or under 5 if that zero is sharp. The strongest peak of energy loss can lie far higher. Over 8 eV ε₁ often grazes zero, so the plasmon can be many eV wide, and another zero could have counted. Its energy hasn't been tested against measurement."], "values": {"unscreened_plasma_energy_of_free_electrons_eV": 2.38, "polarisation_of_plasmon_and_onset": "none, as they are those of the mean ε", "lowest_plasmon_eV": 19.71, "interband_onset_eV": null, "reflectance_percent": {"450 nm": 50, "550 nm": 51, "633 nm": 52, "650 nm": 52}, "permittivity_at_633_nm": {"ε1": 4.6, "ε2": 21}, "interband_ε2": {"0.5 eV": 83, "0.75 eV": 53, "1 eV": 38, "1.25 eV": 32, "1.5 eV": 27, "2 eV": 21, "3 eV": 18, "5 eV": 10}, "colour_CIELAB": {"L*": 77, "a*": 1, "b*": 1, "C*": 2}, "sunlight_absorbed_by_an_opaque_piece_percent": 44, "daylight_through_a_10_nm_film_percent": 22, "width_of_hyperbolic_range_eV": 0.0, "absorption_of_a_small_sphere_in_water_um2_per_um3": {"400 to 700 nm": 12, "700 to 1350 nm": 4.6}, "mean_interband_ε2_from_800_to_2500_nm": 43}, "structure": {"cell": {"a": 6.678, "c": 12.027}, "sites": [["Nb", "4c", 0, 0, 0], ["Nb", "16l", 0.1656, 0.6656, 0.1523], ["Ga", "8h", 0.3691, 0.8691, 0], ["As", "4a", 0, 0, 0.25]], "relaxed_in": "r²SCAN", "starting_structure": "a guess, made by putting other elements into another crystal's structure, and relaxing or resizing it with learned potentials"}, "ground_state": {"method": "r²SCAN", "program": "dft", "energy_above_hull_meV_per_atom": 0, "magnetic_order": "none"}, "notes_on_the_results": {"notes": ["The free electrons' plasma energy is 2.38 eV (2.4 across c and 2.3 along c). The mean ε₁ first rises through zero at 0.33 eV, but with an ε₂ of 120 that is too damped to count as a plasmon. The lowest zero that is sharp, or has little loss, is the plasmon at 19.71 eV.", "The mean ε₂ of the transitions between bands is already over 1 at 0.3 eV, the lowest energy that is looked at, so no onset is given. A clear window, in which it stays under 1 just above the plasmon, is looked for only where the plasmon lies under 5 eV.", "The absorption of a small sphere of it in water has no strong, clear peak between 0.5 and 5 eV, but rises to 51 μm² per μm³ by 5 eV. The sphere's plasmon needs ε₁ near −3.5 and a small ε₂.", "From 1.30 eV to 1.73 eV, ε₁ is negative for one polarisation and positive for another, and that is the widest of several such stretches. But to count as hyperbolic it has to be larger in size than ε₂ in both, and no such range is 0.05 eV wide. Within that stretch it comes nearest at 1.48 eV, where ε is 5.1 + 27i across c and −1.8 + 30i along c."]}, "run_times": {"this_property": ["r²SCAN single point with independent-particle optics (16 atoms, 245 k-points, 237 bands, k·p interpolation between the k-points): 3.6 min on 4 vCPUs (AMD EPYC)."]}}